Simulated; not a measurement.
{"fragment": "Si2Cl6", "formula": "Si2Cl6", "covered_by": "Si*, 21 in the cell, or 13.7 a nm²", "face": "NbSi₂(10-12)", "about": "Part of a network of reactions for the thermal atomic layer deposition of NbSi2 on itself. The slab was cut from the crystal at rev-vdW-DF2's lattice (a = 4.810, c = 6.607 Å), and is 7.6 Å thick, with its lowest 52% of atoms held and Si outermost. In rev-vdW-DF2 it had the lowest surface energy, by only 1 to 3%, of 24 endings of 6 low-index faces that aren't polar, each in its smallest cell, at chemical potentials midway between those of the film's equilibria with its two neighbouring solids. In rev-vdW-DF2's tests of this slab with Cl, CO and an adatom, a finer k-mesh than the energies' moved an energy of adsorption by up to 0.006 eV (0.5%), a wider cell (where the site was the same) by 0.01 eV (1.0%), and more held layers by 0.03 eV (2.5%), where the percentages are of those energies' mean size.", "method": "Plane-wave PAW DFT in our DFT code. rev-vdW-DF2 made the structures and vibrations, from starts that learned potentials proposed, and r²SCAN+rVV10, optB88-vdW and RPBE are single points on those structures. optB88-vdW is close kin to rev-vdW-DF2, so their agreement shows little. RPBE has no dispersion, so it binds large fragments too weakly, to the slab and to each other. A star marks what is adsorbed. Energies are electronic, with no zero-point energy unless they say so. PET-MAD ran with D3 dispersion. The slab is Nb27Si60, with its lowest 45 atoms held, in a cell of 1.53 nm² by 30 Å, with a dipole correction. Its k-mesh is 2×2 shifted for structures and 3×3 shifted for energies, which are extrapolated from a Gaussian smearing of 0.2 eV. Each energy had a search for lower electronic states. rev-vdW-DF2's also tested for a magnet, and the other methods have spin only where it found one. In a bond or a structure the slab's atoms are marked (s) and the layer's (l), and z is from the slab's highest atom under the layer alone. Atoms count as bonded within 1.22 times the sum of their covalent radii plus 0.1 Å, and hollows of different stacking aren't told apart. Wavenumbers are with the slab held still, so by the reduced mass the stretch of a bond to one of its atoms is too low, by up to about half where that atom is much the lighter. The layer is held still too, so the stretch of a heavy atom's bond to one of its light atoms can be several times too low. The layer serves as the surface. Its atoms stay near their places in the lowest arrangement found in which all touch the slab, and none of the slab's moves by over about 1.8 Å. Each energy is taken against that layer alone. Whatever the equation names is added to the whole layer. Whether such a layer would form, or last at a process's temperature, isn't tested here.", "the_layer_alone_in_rev-vdW-DF2": {"copies_by_their_bonds": {"Si to 1 Nb and 1 Si": 9, "Si to 1 Si": 4, "Si to 2 Nb and 2 Si": 2, "Si to 1 Nb and 3 Si": 2, "Si to 1 Nb and 2 Si": 2, "Si to 2 Nb and 1 Si": 1, "Si to 2 Si": 1}, "contacts_of_bonding_length_between_copies": {"Si–Si": 29}}, "known_errors": ["Against 9 binding energies of H, O and small molecules on Ru, Rh and Ir, derived from measurements, the mean absolute error was 0.33 eV (29% of the mean size) in rev-vdW-DF2, 0.49 (43%) in r²SCAN+rVV10, 0.33 (29%) in optB88-vdW and 0.29 (25%) in RPBE. In rev-vdW-DF2, all of them were too strong. RPBE's error is mostly that of NH₃ and two alkanes, which it binds too weakly or not at all. In rev-vdW-DF2, 7 differences between them of over 0.2 eV (0.61 on average) were 25% off, and 100% had the right sign. So rev-vdW-DF2 missed our pass mark (0.2 eV and 25%, with differences under 50% off and 85% right in sign). Trends between faces are barely tested. No measured case had a halogen, a precursor or a large ligand, or was on Mo or a compound.", "That check is of clean faces. Among spectators only two values were checked, water's binding among O on Ru and CO's barrier to burning among O on Rh (with 0.44 of a layer, against the measured 0.5), and the mean absolute error was 0.18 eV (20% of the mean size) in rev-vdW-DF2, 0.33 (37%) in r²SCAN+rVV10, 0.18 (21%) in optB88-vdW and 0.27 (30%) in RPBE. These are too few for a pass.", "A lower arrangement may exist. A fragment that is no step's reactant has seldom had such a start.", "Of 161 random states and tops on covered faces, a search twice as long from another seed found one lower by over 0.1 eV for 29 (18%), by 1.12 eV at most, and only a higher one for 25. It found one for 1 of the 2 that had none.", "In 14 random cases with no spin in the narrower cells, VASP's r²SCAN+rVV10 gave the saddles' heights over their two ends within 0.008 eV of this program's on average (1.0% of their mean size), and 0.04 eV at worst."], "search": "The learned potential PET-MAD relaxed 112 starts, and then 96 changes to the lowest. The starts brought the free molecule down onto the layer, so a lower form may lie behind a barrier. Another learned potential relaxed the lowest again, with more starts. DFT relaxed 5 of the proposed structures.", "reaction": "Si2Cl6(g) → Si2Cl6*", "its_energy_eV": {"covered": {"rev-vdW-DF2": -0.61, "r²SCAN+rVV10": -0.6, "optB88-vdW": -0.78, "RPBE": 0.39, "range": "1.17 eV, 197% of their mean size (0.18 eV without RPBE)", "signs": "differ, but only by RPBE's"}, "clean": {"rev-vdW-DF2": -0.52, "r²SCAN+rVV10": -0.54, "optB88-vdW": -0.67, "RPBE": 0.43}}, "rise_from_the_clean_face_eV": {"rev-vdW-DF2": -0.09, "r²SCAN+rVV10": -0.05, "optB88-vdW": -0.11, "RPBE": -0.04, "range": "0.07 eV, of values near zero (0.06 eV without RPBE)", "signs": "agree"}, "in_rev-vdW-DF2": {"bonded": "no bond to the slab", "bonded_on_the_clean_face": "no bond to the slab", "bonds_to_the_slab_Å": "none, and the nearest contact is 3.66 Å", "own_bonds_Å": {"Cl1–Si2": 2.06, "Si2–Cl3": 2.05, "Si2–Cl4": 2.05, "Si2–Si5": 2.35, "Si5–Cl6": 2.05, "Si5–Cl7": 2.05, "Si5–Cl8": 2.05}, "bader_charge_e": -0.07, "bader_charges_e": {"Cl1": -0.74, "Si2": 2.14, "Cl3": -0.73, "Cl4": -0.71, "Si5": 2.15, "Cl6": -0.72, "Cl7": -0.71, "Cl8": -0.74}, "work_function_eV": {"the_layer_alone": 4.68, "with_it": 4.59}, "wavenumbers_cm-1": "5 15 20 29 31 37 38 66 68 116 117 124 162 167 196 198 225 327 429 555 559 571 577 587", "structure_Å": "Cl1 0.00 0.00 3.84; Si2 0.94 1.08 5.32; Cl3 1.24 3.00 4.69; Cl4 -0.27 1.08 6.97; Si5 3.01 0.10 5.86; Cl6 2.88 -1.93 5.72; Cl7 3.49 0.63 7.78; Cl8 4.47 0.80 4.60"}, "run_times": ["a search for a fragment's layers with the learned potential PET-MAD (120 atoms): 4,608 s on 16 vCPUs (AMD EPYC).", "anneals by molecular dynamics, and relaxations with a learned potential, and not DFT (108 atoms): 109 s on one shared H100.", "relaxations with a learned potential, and not DFT, 2 runs (108 to 116 atoms): 1 to 17 s each on one shared H100.", "rev-vdW-DF2 relaxation of a slab in our DFT code, 9 runs (108 to 116 atoms): 69 to 617 s each on 16 vCPUs (AMD EPYC, Intel Xeon).", "rev-vdW-DF2 single point on a slab in our DFT code, with a search for lower electronic states, 4 runs (108 to 116 atoms): 62 to 359 s each on 16 vCPUs (AMD EPYC, Intel Xeon).", "a search for a fragment's poses with the learned potential PET-MAD (116 atoms): 1,005 s on 16 vCPUs (Intel Xeon).", "r²SCAN+rVV10 single point on a slab in our DFT code, with a search for lower electronic states, 2 runs (108 to 116 atoms): 325 to 335 s each on 16 vCPUs (Intel Xeon).", "optB88-vdW single point on a slab in our DFT code, with a search for lower electronic states, 2 runs (108 to 116 atoms): 59 to 60 s each on 16 vCPUs (AMD EPYC).", "RPBE single point on a slab in our DFT code, with a search for lower electronic states, 2 runs (108 to 116 atoms): 48 to 68 s each on 16 vCPUs (AMD EPYC, Intel Xeon).", "rev-vdW-DF2 force constants of an adsorbate by finite differences in our DFT code, 2 runs (116 atoms): 383 to 416 s each on 16 vCPUs (AMD EPYC)."]}